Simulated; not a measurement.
{"formula": "AgInZrTe3", "space_group": "P2_1/m", "property": "band gap under pressure", "method": {"name": "r²SCAN+rVV10, from cells of slightly less and more volume with the shape and atoms relaxed, at 0 K", "program": "dft", "known_error": "In our tests of r²SCAN on nine mostly stiff crystals without moments, the gap's dE/d ln V was on average 1.0 eV from the measured one and its dE/dP 7 meV per GPa, though a soft crystal's error per GPa can be many times that."}, "notes": ["The slopes leave out spin–orbit coupling, which can change them.", "The remaining notes are on the crystal's structure and ground state.", "r²SCAN+rVV10 puts Cu's and Ag's filled d levels too high, so such a compound's gap is typically 0.6 to 1.1 eV too narrow, and can close."], "structure": {"cell": {"a": 8.839, "b": 4.147, "c": 10.005, "beta": 107.73}, "sites": [["Ag", "2e", 0.0787, 0.25, 0.0968], ["In", "2e", 0.2242, 0.25, 0.7583], ["Zr", "2e", 0.6932, 0.25, 0.672], ["Te", "2e", 0.096, 0.25, 0.3766], ["Te", "2e", 0.5526, 0.25, 0.3589], ["Te", "2e", 0.7337, 0.25, 0.9659]], "relaxed_in": "r²SCAN+rVV10", "starting_structure": "a calculated one from the Alexandria database"}, "values": {"gap_slope_with_pressure_meV_per_GPa": -57.9, "gap_slope_with_log_volume_eV": 1.84, "least_direct_gap_slope_with_log_volume_eV": 1.52, "hydrostatic_bulk_modulus_GPa": 31.7}, "ground_state": {"method": "r²SCAN+rVV10", "program": "dft", "energy_above_hull_meV_per_atom": 66, "band_gap_eV": 0.07, "band_gap_with_spin_orbit_eV": 0.07, "magnetic_order": "none"}, "notes_on_the_results": {"notes": ["With 1% less and more volume (steps of 0.01 in ln V), and the shape and atoms relaxed, the pressure changes by +0.33 and −0.31 GPa, which is a bulk modulus of 31.7 GPa. Each 1% of volume changes a by 0.47%, b by 0.25% and c by 0.34%, and the angles too.", "The r²SCAN+rVV10 gap changes by −17 meV when squeezed and by +20 meV when stretched, so dE/d ln V is 1.84 eV and dE/dP is −57.9 meV per GPa.", "The least direct gap changes by −16 meV when squeezed and by +15 meV when stretched, so its dE/d ln V is 1.52 eV and its dE/dP is −48.0 meV per GPa."]}, "run_times": {"this_property": ["r²SCAN+rVV10 relaxation in a fixed cell, 9 runs (12 atoms, 120 k-points): from 13 s (1 step) to 35 s (6 steps) on 16 vCPUs, summing to 3.6 min.", "r²SCAN+rVV10 single point with band energies, 3 runs (12 atoms): from 14 s (60 k-points, bands at 123 k-points) to 17 s (60 k-points, bands at 137 k-points) on 16 vCPUs (AMD EPYC), summing to 48 s.", "Together these used 70 vCPU-minutes."]}}